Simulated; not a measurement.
{"formula": "PtAl", "space_group": "P2_13", "property": "lattice thermal conductivity", "of": {"temperature_K": 600}, "method": {"name": "the phonons' Boltzmann equation with three-phonon, four-phonon and isotope scattering but none by electrons, and wave-like tunnelling between branches, on forces from r²SCAN", "program": "The DFT code, phono3py 4.13 and FourPhonon 1.3, with our own scripts for the force constants", "known_error": "In our test on six metals, against the lattice's part in published calculations that have the electrons' scattering, three came within 15% and three were about 2 to 4 times too high, and four carbides and nitrides that we checked for their high values were 4 to 9 times too high."}, "notes": ["The conductivity is a mean over directions, for the perfect lattice as it is at 0 K, whether or not that survives to this temperature.", "The force constants were fitted to the forces in 108 randomly displaced supercells, without the long-range forces of Born charges, which need a gap.", "In r²SCAN the crystal has no gap, or one of under 0.1 eV. Heat that electrons carry, which is most of a good metal's, is left out, and so is their scattering of phonons. In our test, InAs, InSb and black phosphorus, whose calculated gaps are under 0.1 eV, came within 13% of their measured conductivities. Cu, TiC and θ-TaN came within 15% of the lattice's part in published calculations that have that scattering, but W was 4 times as high. Al was about 2 to 3.5 times as high as published even without it.", "The strongest bonds set the cubic forces' share, which says little of a loosely held atom.", "The carriers' medians are weighted by the heat that each mode carries, and that of the free path needn't be the product of the other two. These medians follow whichever modes still carry the heat, so more scattering can raise them.", "Branches are counted from the lowest at each wavevector.", "The phonons' mesh has 1,331 wavevectors, and a listed mode's share of the heat is that of all its equivalent wavevectors together. The modes nearest Γ also stand for the longer waves that the mesh misses, so their shares, and those of the lowest frequencies, depend on the mesh. The four-phonon rates are sampled at random, so the lifetime and share of a mode that is scattered mostly that way can be far off.", "Tunnelling between branches is in the conductivity, and is left out of the shares of the heat and of the medians. Tunnelling isn't calculated again for any figure in grains, with one isotope or without four-phonon scattering.", "The grains' walls are taken to scatter every phonon.", "The heat capacity and the diffusivity too are the vibrations' alone.", "The supercells' electrons are smeared by 0.2 eV, which weakens any anomaly that comes from the Fermi surface.", "Wavevectors q are in the reciprocal axes of the conventional cell.", "The values leave out spin–orbit coupling."], "caution": "The crystal's structure or ground state is in some doubt; see the notes after the results.", "values": {"conductivity_W_per_m_K": 3.0, "isotopically_pure_conductivity_W_per_m_K": 3.0, "conductivity_in_100_nm_grains_W_per_m_K": 2.4, "lattice_thermal_diffusivity_mm2_per_s": 1.1, "isochoric_heat_capacity_MJ_per_m3_K": 2.79, "heat_carriers": {"median_free_path_nm": 16, "median_speed_km_per_s": 2.1, "median_lifetime_ps": 7.9, "percent_of_heat_capacity_that_carries_half_the_heat": 1.3}, "frequency_below_which_heat_is_carried_cm-1": {"50%": 63, "90%": 103}, "percent_of_heat_by_frequency_cm-1": {"0 to 20": 5, "20 to 40": 17, "40 to 60": 22, "60 to 80": 25, "80 to 100": 19, "100 to 120": 6, "120 to 140": 3, "over 140": 3}, "percent_of_heat_by_branch": {"1": 20, "2": 24, "3": 35, "4": 7, "5": 0, "6": 2, "7 to 24": 11}, "modes_that_carry_the_most_heat": [{"branch": 3, "at": "q = (1/11, 0, 0)", "equivalent_wavevectors": 6, "frequency_cm-1": 30, "speed_km_per_s": 4.7, "lifetime_ps": 25, "percent_of_heat": 5.7}, {"branch": 3, "at": "q = (1/11, 1/11, 0)", "equivalent_wavevectors": 12, "frequency_cm-1": 42, "speed_km_per_s": 4.5, "lifetime_ps": 15, "percent_of_heat": 5.4}, {"branch": 3, "at": "q = (2/11, 1/11, 1/11)", "equivalent_wavevectors": 24, "frequency_cm-1": 68, "speed_km_per_s": 3.7, "lifetime_ps": 11, "percent_of_heat": 3.9}, {"branch": 3, "at": "q = (1/11, 1/11, 1/11)", "equivalent_wavevectors": 8, "frequency_cm-1": 51, "speed_km_per_s": 4.3, "lifetime_ps": 16, "percent_of_heat": 3.2}, {"branch": 3, "at": "q = (2/11, 2/11, 1/11)", "equivalent_wavevectors": 24, "frequency_cm-1": 80, "speed_km_per_s": 3.2, "lifetime_ps": 10, "percent_of_heat": 2.7}, {"branch": 1, "at": "q = (1/11, 0, 0)", "equivalent_wavevectors": 6, "frequency_cm-1": 15, "speed_km_per_s": 2.5, "lifetime_ps": 41, "percent_of_heat": 2.6}, {"branch": 2, "at": "q = (1/11, 1/11, 0)", "equivalent_wavevectors": 12, "frequency_cm-1": 22, "speed_km_per_s": 2.4, "lifetime_ps": 23, "percent_of_heat": 2.4}, {"branch": 1, "at": "q = (1/11, 1/11, 0)", "equivalent_wavevectors": 12, "frequency_cm-1": 21, "speed_km_per_s": 2.4, "lifetime_ps": 22, "percent_of_heat": 2.3}], "heat_capacity_weighted_anharmonic_linewidth_percent_of_frequency": 2.7, "cubic_forces_at_classical_thermal_displacements_percent_of_harmonic": 24, "four_phonon_percent_of_heat_carrying_phonons_scattering": 20, "tunnelling_percent_of_conductivity": 5}, "structure": {"cell": {"a": 4.879}, "sites": [["Pt", "4a", 0.0951, 0.0951, 0.0951], ["Al", "4a", 0.4059, 0.4059, 0.4059]], "relaxed_in": "r²SCAN", "starting_structure": "a calculated one from the Materials Project"}, "ground_state": {"method": "r²SCAN", "program": "dft", "energy_above_hull_meV_per_atom": 0, "magnetic_order": "none"}, "notes_on_the_results": {"notes": ["The conductivity would be 34% higher without four-phonon scattering, and 1% lower in the relaxation-time approximation.", "Our own correction for the longest sound waves, which phono3py's mesh samples poorly, gives 9% of the conductivity.", "A separate calculation of its harmonic spectrum, by frozen waves, found no imaginary mode at its own wavevectors.", "The remaining notes are on the crystal's structure and ground state.", "Learned potentials relaxed some other structures of this formula and put them higher, and DFT didn't calculate them, so one may still be lower.", "Spin–orbit coupling takes the ground state's density of states at the Fermi level from 0.14 to 0.17 per eV per atom."]}, "run_times": {"this_property": ["Drawing of randomly displaced supercells: 1 s on 4 vCPUs (AMD EPYC).", "r²SCAN single point, 112 runs: from 7 s (24 atoms, 50 k-points) to 88 s (40 atoms, 80 k-points) on 16 vCPUs, summing to 44 min.", "phono3py and FourPhonon, phonon Boltzmann transport with three-phonon scattering and randomly sampled four-phonon processes, after a fit of force constants to given forces (8 atoms, 1,331 three-phonon q-points): 72 s on 16 vCPUs (Intel Xeon).", "Together these used 12 vCPU-hours."]}}